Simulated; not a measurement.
{"formula": "Ca4Pd3", "space_group": "C2/m", "property": "orbital make-up of the electronic states", "method": {"name": "r²SCAN, with Löwdin's projections of the states", "program": "our DFT code", "known_error": "In our tests on 61 crystals, our DFT code and VASP agreed within 0.05 eV on a centre and 1 point on a share nine times in ten, but another choice of orbitals often changes a share by 10 to 60% of itself, and typically moves a centre by 0.1 eV, or by 0.3 for an early metal's d and 0.7 for a metal's p."}, "notes": ["Our DFT code projects the states on free atoms' orbitals, made orthogonal by Löwdin's method, and our own script averages over energy, so counts and shares are approximate.", "A shell's centre is the mean energy of the middle 80% of its filled states, over all its element's atoms, and its marks are the means around their 10% and 90% points. Its count includes its share of the bonds, so a formally empty shell has one too.", "Energies are from the Fermi level, and states are counted down to −12 eV. A shell may have gaps between its marks, so its centre is a mean and needn't be a level. Weight in a distant band can pull a mark far out, and the centre too.", "Densities of states are of both spins, and are converged to about 5%, except beside narrow peaks and in dips. Those at the Fermi level are averaged over about 0.1 eV, so beside a steep edge they take in its tail.", "The empty d shell of Ca is projected on for the shares, and not for the counts.", "The d shell of Ca is wide enough to take in part of the neighbours' states, so its weight at the Fermi level can be too high."], "caution": "Some of these results are doubtful; see the notes after them.", "structure": {"cell": {"a": 13.888, "b": 4.604, "c": 5.997, "beta": 107.69}, "sites": [["Ca", "4i", 0.1631, 0, 0.792], ["Ca", "4i", 0.4125, 0, 0.7153], ["Pd", "2a", 0, 0, 0], ["Pd", "4i", 0.2172, 0, 0.3231]], "relaxed_in": "r²SCAN", "starting_structure": "a calculated one from the Alexandria database"}, "values": {"filled_shells": {"Pd 4d": {"electrons_per_atom": 9.7, "centre_eV": -2.87, "lower_mark_eV": -3.5, "upper_mark_eV": -2.1}}, "states_at_the_fermi_level_per_eV_per_atom": 0.49, "mean_states_per_eV_per_atom_in_ranges_from_the_fermi_level": {"−1.5 to 0 eV": 0.38, "−0.3 to 0 eV": 0.46, "0 to 0.3 eV": 0.48, "0 to 1.5 eV": 0.6}, "shares_at_the_fermi_level_percent": {"Ca 3d": 45, "Pd 4d": 9, "the rest": 45}, "states_at_the_fermi_level_per_eV_per_atom_of_its_element": {"Ca 3d": 0.39, "Pd 4d": 0.11}}, "ground_state": {"method": "r²SCAN", "program": "our DFT code", "energy_above_hull_meV_per_atom": 60, "magnetic_order": "none"}, "notes_on_the_results": {"notes": ["Within 1.5 eV of the Fermi level the density of states, per eV and atom and averaged over about 0.1 eV, is highest (0.87) at the upper end of that range. Within 1.5 eV of the Fermi level it is lowest (0.33) at −1.35 eV.", "The rest of the states lies in shells that aren't named, such as most elements' outer s, or in no orbital, as between the atoms. At the Fermi level it is so large that the named shells are a poor description. Most metals' empty p shells aren't projected on, so their neighbours' counts and shares take in part of that weight.", "The remaining notes are on the crystal's structure and ground state.", "Another structure of this formula, one built by analogy with a form of Ca₄Rh₃, in space group C2/c, lies 54 meV per atom below the crystal."]}, "run_times": {"this_property": ["Our DFT code, r²SCAN single point with density of states, 2 runs (7 atoms, 384 k-points, 2,700-point k-mesh for the density of states): 43 to 60 s each on 16 vCPUs (Intel Xeon).", "Of these, the runs added for the analysis of the shells (methods run: r²SCAN) used 11 vCPU-minutes.", "Of these, the runs added for the analysis of the Fermi level (methods run: r²SCAN) used 16 vCPU-minutes.", "A calculation may also rest on runs that weren't added for it."]}}